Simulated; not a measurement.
{"formula": "C7H10N2O2", "space_group": "P-1", "property": "relaxed structure and formation energy", "method": {"name": "r²SCAN+rVV10", "program": "dft", "known_error": "On molecular and organic crystals with hydrogen in our tests, none with a Hubbard U, it put 14 formation energies 0.1 eV per atom below their measured enthalpies, and made volumes 5% too small, on average. Its competing phases and elements may have used any of our builds. Put on one zero, their energies agreed within 0.13 meV per atom in nine of ten, but about one magnetic run in fifty ended in another state."}, "notes": ["The hull is built from a list of measured and predicted phases of these elements, in the same method. Most of those were relaxed by a learned potential and then loosely by DFT, which in a few left the potential's cell as it was.", "The formation energy leaves out zero-point energy, which matters with so much hydrogen, and in our tests those of compounds rich in N–H bonds lay 0.06 to 0.19 eV per atom below their measured enthalpies.", "The cohesive energy is relative to free atoms, and not to free molecules.", "An organic compound can lie far above the hull and still keep, since its bonds change only over high barriers.", "The groups are judged by their atoms' distances, and leave out bonds to metals.", "A label such as C1 counts that element's sites, in the structure's order.", "The formation energy is relative to graphite, H₂ molecules, O₂ molecules and N₂ molecules.", "Our list of phases has no other structure of this formula, so none was compared.", "In a crystal of molecules, the gap in r²SCAN+rVV10 was typically 35 to 45% narrower than by G₀W₀ in our tests."], "values": {"formation_energy_eV_per_atom": -0.338, "energy_above_hull_meV_per_atom": 112, "cohesive_energy_eV_per_atom": 4.75, "band_gap_eV": 4.77, "gap_is_direct": false, "least_direct_gap_eV": 4.79, "density_g_per_cm3": 1.5, "volume_Å3_per_atom": 8.12, "magnetic_order": "none", "covalent_groups_of_non_metals_per_formula_unit": {"C7H10N2O2": 1}, "dimensions_of_bonding": 0, "is_polar": false, "nearest_neighbours_Å": {"H–N": 1.03, "C–H": 1.09, "C–O": 1.22, "C–N": 1.34}, "neighbours": {"C1, C3, C6 and C7": "2 H at 1.09 Å (107 to 108° apart) and 2 C at 1.53 to 1.55 Å (C–C–C 103 to 106°)", "C2": "1 O at 1.22 Å, 1 N at 1.36 Å and 1 C at 1.52 Å", "C4": "1 N at 1.46 Å and 3 C (1 at 1.52 and 2 at 1.54 Å)", "C5": "1 O at 1.23 Å and 2 N at 1.34 and 1.40 Å", "H1, H2, H3, H5, H6, H7, H8 and H10": "1 C at 1.09 Å", "H4 and H9": "1 N at 1.03 Å, facing 1 O at 1.80 to 1.82 Å (N–H···O 167 to 175°)", "O1 and O2": "1 C at 1.22 to 1.23 Å", "N1 and N2": "1 H at 1.03 Å and 2 C at 1.34 to 1.46 Å (C–N–C 111 to 112°)"}, "lowest_mixture_of_other_formulas": [{"formula": "NH3·H2O", "space_group": "Pbca", "share_of_atoms": 0.667, "formation_energy_eV_per_atom": -0.675}, {"formula": "C", "share_of_atoms": 0.333}], "energy_above_that_mixture_meV_per_atom": 112}, "measured": ["Measured at 150 K: a = 6.028 Å, b = 6.086 Å, c = 11.003 Å, α = 91.83°, β = 93.63° and γ = 115.23° (Chattopadhyay et al., Crystal Growth & Design, 2010; COD 4501918). The relaxed volume is 6.2% smaller. In the measured cell, the relaxed fractional coordinates put every atom but H within 0.20 Å of its measured place, and every H within 0.39 Å. A measured place of H is often rough, above all where it was found with X-rays, which hardly see H and put it too near the atom that it is bonded to.", "Measured: volume 9.08 Å³/atom (diffraction).", "Measured: volume 8.66 Å³/atom (150 K, diffraction)."], "structure": {"cell": {"a": 5.886, "b": 6.059, "c": 10.677, "alpha": 90.46, "beta": 94.79, "gamma": 115.81}, "sites": [["C", "2i", 0.0273, 0.48, 0.208], ["C", "2i", 0.095, 0.8361, 0.3625], ["C", "2i", 0.1957, 0.43, 0.1212], ["C", "2i", 0.2162, 0.7092, 0.2871], ["C", "2i", 0.3223, 0.7073, 0.5018], ["C", "2i", 0.3767, 0.8681, 0.1867], ["C", "2i", 0.4075, 0.6853, 0.0966], ["H", "2i", 0.0747, 0.6724, 0.7345], ["H", "2i", 0.1111, 0.4718, 0.8445], ["H", "2i", 0.0873, 0.3245, 0.0354], ["H", "2i", 0.1209, 0.9063, 0.5601], ["H", "2i", 0.2775, 0.3193, 0.1697], ["H", "2i", 0.2663, 0.9538, 0.1389], ["H", "2i", 0.3931, 0.7342, -0.001], ["H", "2i", 0.4054, 0.31, 0.8837], ["H", "2i", 0.4488, 0.5366, 0.3767], ["H", "2i", 0.4452, -0.0131, 0.7718], ["O", "2i", 0.0376, 0.0674, 0.6796], ["O", "2i", 0.4072, 0.6718, 0.6049], ["N", "2i", 0.1624, 0.8233, 0.4864], ["N", "2i", 0.3616, 0.6491, 0.3868]], "relaxed_in": "r²SCAN+rVV10", "before_relaxation": {"source": "a measured one from the Crystallography Open Database", "space_group": "P-1", "cell": {"a": 6.028, "b": 6.086, "c": 11.003, "alpha": 91.83, "beta": 93.63, "gamma": 115.23}, "sites": [["C", "2i", 0.0396, 0.4906, 0.2093], ["C", "2i", 0.1097, 0.8408, 0.3659], ["C", "2i", 0.2025, 0.4382, 0.1228], ["C", "2i", 0.2257, 0.7082, 0.2913], ["C", "2i", 0.3142, 0.699, 0.5003], ["C", "2i", 0.3995, 0.8665, 0.1999], ["C", "2i", 0.4087, 0.6866, 0.1023], ["H", "2i", 0.054, 0.645, 0.7444], ["H", "2i", 0.079, 0.452, 0.8359], ["H", "2i", 0.103, 0.348, 0.0446], ["H", "2i", 0.122, 0.894, 0.5504], ["H", "2i", 0.283, 0.348, 0.166], ["H", "2i", 0.315, 0.963, 0.1659], ["H", "2i", 0.389, 0.74, 0.023], ["H", "2i", 0.416, 0.311, 0.892], ["H", "2i", 0.436, 0.54, 0.3793], ["H", "2i", 0.44, 0.025, 0.7608], ["O", "2i", 0.0134, 0.0577, 0.6743], ["O", "2i", 0.3899, 0.661, 0.5997], ["N", "2i", 0.1677, 0.8249, 0.4858], ["N", "2i", 0.351, 0.6349, 0.3883]]}}, "notes_on_the_results": {"notes": ["DFT reaches this structure both by itself and after a learned potential has taken the relaxation's first steps. No distortion of lower symmetry was looked for, except any that an order of spins or orbitals brings, so the crystal may be unstable against one.", "Its volume ends 6% smaller than in the measured structure from which it began. The calculation leaves out thermal and zero-point expansion.", "The strongest bonds, judged by their lengths, form separate C₇H₁₀O₂N₂ groups, and the shortest contact between those is H–O at 1.80 Å. Between atoms other than H it is O–N at 2.81 Å.", "No moments survive from a start with parallel spins.", "The band gap is indirect, from the zone-boundary point k = (0, 0, 0.5) to a point near k = (0.33, 0.33, 0.25). The least direct gap lies at Γ. Here k is in the reciprocal axes of the conventional cell."]}, "run_times": {"relaxation_and_ground_state": ["The learned potential PET-MAD, first guess at the structure, which DFT may not use (42 atoms): 31 s on 4 vCPUs (AMD EPYC).", "r²SCAN+rVV10 single point, 2 runs (42 atoms, spin-polarised): 11 s (32 k-points) and 20 s (24 k-points) on 16 vCPUs (Intel Xeon).", "r²SCAN+rVV10 relaxation, 4 runs (42 atoms): from 9 s (32 k-points, 2 steps) to 22 s (120 k-points, 2 steps) on 16 vCPUs (Intel Xeon), summing to 63 s.", "r²SCAN+rVV10 single point with band energies, 2 runs (42 atoms, 32 k-points): 20 s (bands at 45 k-points) and 43 s (bands at 134 k-points) on 16 vCPUs.", "Together these used 44 vCPU-minutes."]}}